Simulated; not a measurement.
{"formula": "ZrRhPd", "space_group": "Cmmm", "property": "relaxed structure and formation energy", "method": {"name": "r²SCAN", "program": "dft", "known_error": "On alloys and other crystals with few anions or none in our tests, it missed measured formation enthalpies by 0.05 eV per atom and volumes by 1.5% on average. Its competing phases and elements may have used any of our builds. Put on one zero, their energies agreed within 0.13 meV per atom in nine of ten, but about one magnetic run in fifty ended in another state."}, "notes": ["A learned potential took the relaxation's first steps, and DFT finished it. No distortion of lower symmetry was looked for, except any that an order of spins or orbitals brings, so the crystal may be unstable against one.", "The hull is built from a list of measured and predicted phases of these elements, in the same method. Most of those were relaxed by a learned potential and then loosely by DFT, which in a few left the potential's cell as it was.", "In our tests the cohesive energies of 22 transition metals missed by 0.4 eV per atom on average, and a compound carries its elements' errors in proportion.", "The states at the Fermi level are averaged over about 0.1 eV.", "A label such as Pd1 counts that element's sites, in the structure's order.", "The formation energy is relative to ω-Zr (lower in r²SCAN than its usual form), fcc Rh and fcc Pd (ferromagnetic in r²SCAN, unlike the real metal; the moments lower that metal by about 10 meV per Pd atom).", "Our list of phases has no other structure of this formula, so none was compared."], "structure": {"cell": {"a": 4.01, "b": 12.913, "c": 3.782}, "sites": [["Zr", "4i", 0, 0.3449, 0], ["Rh", "4j", 0, 0.1665, 0.5], ["Pd", "2a", 0, 0, 0], ["Pd", "2c", 0.5, 0, 0.5]], "relaxed_in": "r²SCAN", "before_relaxation": {"source": "a calculated one from the Alexandria database", "space_group": "Cmmm", "cell": {"a": 4.06, "b": 12.977, "c": 3.811}, "sites": [["Zr", "4i", 0, 0.3443, 0], ["Rh", "4j", 0, 0.1669, 0.5], ["Pd", "2a", 0, 0, 0], ["Pd", "2c", 0.5, 0, 0.5]]}}, "values": {"formation_energy_eV_per_atom": -0.832, "energy_above_hull_meV_per_atom": 27, "cohesive_energy_eV_per_atom": 5.91, "band_gap_eV": 0.0, "states_at_fermi_level_per_eV_per_atom": 0.26, "unenhanced_sommerfeld_coefficient_mJ_per_K2_per_mol_of_atoms": 0.62, "density_g_per_cm3": 10.19, "volume_Å3_per_atom": 16.32, "magnetic_order": "none", "dimensions_of_bonding": 3, "is_polar": false, "nearest_neighbours_Å": {"Zr–Pd": 2.75, "Pd–Pd": 2.76, "Zr–Rh": 2.76}, "neighbours": {"Zr": "4 Pd (2 at 2.75 and 2 at 2.83 Å), 6 Rh (4 at 2.76 and 2 at 2.98 Å) and 2 Zr at 3.17 Å [cuboctahedron]", "Rh": "6 Zr (4 at 2.76 and 2 at 2.98 Å), 4 Pd (2 at 2.86 and 2 at 2.94 Å) and 2 Rh at 2.95 Å [cuboctahedron]", "Pd1": "4 Pd at 2.76 Å, 4 Zr at 2.83 Å and 4 Rh at 2.86 Å [cuboctahedron]", "Pd2": "4 Zr at 2.75 Å, 4 Pd at 2.76 Å and 4 Rh at 2.94 Å [cuboctahedron]"}, "lowest_mixture_of_other_formulas": [{"formula": "ZrPd3", "space_group": "P6_3/mmc", "share_of_atoms": 0.444, "formation_energy_eV_per_atom": -0.847, "structure_is_from": "the Materials Project"}, {"formula": "Zr3Rh5", "space_group": "Cmcm", "share_of_atoms": 0.296, "formation_energy_eV_per_atom": -0.865, "structure_is_from": "the Materials Project"}, {"formula": "Zr3Rh4", "space_group": "R-3", "share_of_atoms": 0.259, "formation_energy_eV_per_atom": -0.875, "structure_is_from": "Alexandria"}], "energy_above_that_mixture_meV_per_atom": 27}, "notes_on_the_results": {"notes": ["No lower state came from starting with parallel spins.", "Its electrons could fill whole bands, but these overlap the next by at least 1.94 eV."]}, "run_times": {"relaxation_and_ground_state": ["The learned potential PET-MAD, first guess at the structure, which DFT may not use (6 atoms): 13 s on 4 vCPUs (AMD EPYC).", "r²SCAN single point, 5 runs (6 atoms): from 7 s (120 k-points, spin-polarised) to 13 s (336 k-points, spin-polarised, light settings) on 4 vCPUs (AMD EPYC), summing to 52 s.", "r²SCAN relaxation (6 atoms, 378 k-points, 6 steps): 27 s on 4 vCPUs (AMD EPYC).", "r²SCAN relaxation (6 atoms, 864 k-points, 4 steps): 12 s on 16 vCPUs (AMD EPYC).", "r²SCAN single point with band energies (6 atoms, 448 k-points, bands at 364 k-points): 8 s on 16 vCPUs (AMD EPYC).", "Together these used 11 vCPU-minutes."]}}